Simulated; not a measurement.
{"material": "amorphous SiO₂/largely crystalline HfO₂ with an oxide layer of P", "family": "dipole layers between amorphous silica and largely crystalline hafnia", "design": {"dopant": "P", "codopant": null, "share": 50}, "added_cations_1e14_per_cm2": {"P": 7.26}, "method": "Learned potentials made this structure. NEP89 quenched the two films, and PET-MAD relaxed them, and then, with every mass set to 25 u, melted the middle of the stack at 5000 K, held it at 3200 K for 4.5 ps, cooled it to 1400 K in 9 ps and then to 100 K, and relaxed it. r²SCAN at 500 eV (PAW, Γ point, dipole correction) then relaxed it for up to 12 steps, towards 0.12 eV/Å. Atoms tagged 0 stayed where the potentials put them, and those tagged 2 moved as one body. The undoped stacks' and crystalline oxides' values were calculated beforehand in the DFT code, with the same PAW files. A threshold shift is the vacuum step of a blank, which is the same stack with a layer of HfO₂, less this stack's. In trials with P alone, no chain of bonds joined the silica to the hafnia in 3 of 16 cells. The shift of such a cell is that of two separate faces with the oxide between them, and not of a bonded gate stack.", "check_against_measurements": "This method missed its check: for six elements, differences between mean shifts were 0.32 V off, where 0.25 was allowed and predicting no change gives 0.44. That supports a large change's direction, and not its size. The other quantities are unchecked. No measured shift was compared for P.", "limits": "There is no silicon channel, gate metal or fixed charge, and the layer was put at the interface by hand. The potentials have no explicit long-range electrostatics. PET-MAD's energies favour large dipoles more than r²SCAN's do, so it probably exaggerates differences between layers. The slab's free faces can set its gap. The melt's height is fixed by an assumed volume for each oxide, which the added thickness mostly repeats.", "note": "This is one small glass. Its step scatters from glass to glass by 0.6 to 1.2 V, depending on the layer, so only the mean of many is a prediction. A state's shares are as the DFT code divides it among the atoms, and another division would give other shares.", "zero_of_the_shifts": "The blank only adds HfO₂ to HfO₂, which should shift nothing, yet its vacuum step lies 0.26 ± 0.05 V from that of the stack with no layer, for an unknown cause. So the zero of these shifts is unsure by about that much, and those from the blank were mostly more negative than the measured ones.", "threshold_shift_of_all_cells_V": {"mean": -0.386, "standard_error": 0.126, "cells": 123, "mean_from_the_stack_with_no_layer": -0.117}, "r2SCAN": {"vacuum_step_hafnia_less_silica_eV": -0.513, "slab_gap_eV": 4.178, "highest_filled_state_shares": {"O": 0.96, "Si": 0.0, "Hf": 0.04, "P": 0.0}, "lowest_empty_state_shares": {"O": 0.39, "Si": 0.01, "Hf": 0.57, "P": 0.03}, "threshold_shift_V": -1.114, "largest_force_left_eV_per_angstrom": 0.105, "dopants": {"P": {"effective_coordination_number": 3.88, "oxygen_bond_angstrom": 1.539, "share_of_its_oxygens_on_Si": 0.1, "share_of_its_oxygens_on_Hf": 0.77}}, "Si_O_Si_bridges": 45, "oxygens_on_one_Si": 5, "O_O_bonds": 0}, "structure_from_the_learned_potentials": {"cell_angstrom": [10.5, 10.5, 31.0], "elements": "O O O Si O Si Si Si O O O O O O Si O Si Si O O O O O O Si O Si O O Si Si Si O Si O O O Si Si O O O O O O O O Si O O O Si O Si O O O O O O Si O Si O Si O Si O Si O Si O O O O O O O Hf O O O O O O Hf Hf Hf O Hf O Hf O O Hf O O O O O O O O O O Hf O O Hf O O O O Hf O Hf Hf O O O O Hf O Hf O O Hf O O O Hf Hf O O Hf Hf Hf Hf O Hf Hf O O Hf P O O P O P O O P O O O P O P O O O P O O O O O O P O O", "tags": "1010001111111110011110001100010101011111001110111010111000000010011100001121121121221222111112221212112112221122111122222121122111112122222122211111111111111111111111111111", "positions_angstrom": [[5.074, 8.119, 11.642], [4.009, 0.845, 6.072], [2.183, 1.56, 11.947], [4.506, 9.771, 6.187], [3.148, 3.468, 6.54], [2.521, 4.906, 7.136], [3.274, 5.052, 10.094], [9.32, 2.933, 9.557], [6.756, 9.739, 12.618], [9.784, 5.86, 11.285], [10.241, 1.871, 12.541], [0.034, 9.146, 12.829], [1.794, 5.547, 10.414], [8.568, 7.477, 12.946], [7.314, 0.119, 13.831], [4.399, 2.02, 8.432], [7.486, 9.611, 6.379], [4.9, 3.036, 9.536], [2.929, 0.477, 14.326], [4.485, 0.325, 12.107], [8.509, 9.708, 14.462], [7.993, 0.663, 6.238], [10.472, 0.589, 6.622], [8.596, 8.468, 5.965], [5.508, 9.676, 11.605], [7.125, 6.456, 11.069], [9.773, 7.464, 6.52], [3.448, 8.718, 5.476], [9.188, 4.302, 8.65], [2.976, 0.353, 12.696], [3.411, 1.947, 7.135], [8.611, 7.005, 11.381], [0.634, 7.739, 5.631], [0.934, 2.561, 11.686], [2.069, 1.305, 7.793], [2.49, 9.349, 12.329], [1.344, 6.839, 12.625], [9.417, 8.533, 13.815], [0.834, 5.571, 11.712], [8.433, 2.869, 10.921], [2.666, 6.396, 6.428], [0.243, 10.16, 9.018], [8.982, 8.255, 10.367], [3.605, 3.477, 10.412], [1.087, 4.078, 12.326], [9.349, 5.873, 6.448], [5.882, 9.954, 10.055], [1.251, 8.382, 12.063], [1.02, 8.225, 10.467], [8.902, 1.745, 8.516], [6.284, 3.638, 9.605], [9.834, 4.478, 7.161], [4.455, 5.831, 10.839], [8.766, 2.511, 12.45], [0.377, 2.735, 10.147], [1.863, 9.152, 7.316], [10.144, 7.732, 8.097], [6.03, 9.548, 5.606], [9.42, 3.087, 6.356], [0.948, 4.583, 7.31], [9.185, 1.55, 6.916], [3.348, 5.159, 8.494], [5.617, 6.918, 10.682], [7.209, 9.273, 7.942], [2.166, 7.961, 6.202], [7.797, 1.497, 13.185], [10.312, 8.621, 9.452], [9.033, 6.553, 16.788], [1.078, 0.036, 7.678], [4.611, 9.432, 7.785], [5.838, 8.989, 8.74], [5.655, 7.423, 9.128], [5.333, 0.886, 21.757], [0.472, 4.438, 21.916], [1.675, 4.304, 25.471], [9.681, 2.336, 20.603], [8.288, 7.441, 21.705], [4.114, 0.795, 25.521], [7.364, 9.222, 21.37], [7.921, 0.694, 21.281], [1.71, 2.557, 23.515], [2.015, 8.416, 19.337], [1.674, 0.804, 25.468], [6.927, 7.798, 25.472], [3.051, 8.042, 21.667], [5.552, 4.298, 23.998], [0.303, 4.3, 23.996], [8.22, 6.047, 25.096], [6.036, 4.113, 21.815], [6.016, 2.62, 18.237], [5.42, 4.592, 18.27], [9.913, 6.135, 21.408], [10.436, 3.873, 17.322], [4.117, 4.297, 25.522], [5.551, 0.796, 23.999], [9.364, 0.8, 25.524], [7.042, 0.579, 18.308], [1.712, 9.548, 23.514], [1.947, 9.928, 17.333], [9.367, 4.299, 25.521], [1.448, 3.464, 19.518], [8.654, 9.282, 19.749], [9.683, 2.552, 23.706], [5.474, 2.877, 14.179], [10.282, 6.213, 19.442], [8.218, 9.546, 25.097], [9.688, 9.552, 23.708], [4.435, 2.546, 23.708], [4.245, 8.154, 20.198], [7.362, 6.495, 19.473], [6.962, 6.049, 23.512], [9.686, 6.049, 23.702], [0.346, 7.899, 21.854], [8.58, 7.623, 18.471], [4.654, 7.166, 18.263], [8.963, 0.844, 19.467], [8.217, 2.549, 25.099], [4.436, 9.546, 23.706], [6.963, 9.543, 23.515], [6.926, 4.301, 25.468], [1.676, 7.797, 25.465], [2.922, 0.746, 16.23], [1.712, 6.045, 23.509], [1.104, 5.04, 18.473], [5.739, 7.888, 21.729], [4.437, 6.046, 23.706], [0.3, 0.802, 23.998], [0.724, 0.687, 21.933], [4.701, 1.706, 19.432], [7.444, 2.732, 19.522], [1.604, 9.384, 21.389], [1.116, 2.625, 21.276], [9.368, 7.797, 25.518], [10.424, 8.578, 17.856], [0.303, 7.798, 23.993], [5.555, 7.796, 23.999], [2.967, 6.046, 25.094], [2.966, 2.548, 25.097], [4.116, 7.796, 25.522], [7.711, 2.862, 21.52], [2.968, 9.545, 25.096], [6.96, 2.547, 23.516], [6.923, 0.797, 25.468], [6.693, 5.977, 21.298], [6.201, 9.772, 18.133], [0.588, 10.386, 19.465], [7.135, 8.721, 17.511], [8.901, 4.183, 14.834], [9.633, 2.802, 15.323], [4.499, 5.726, 18.746], [8.746, 3.912, 13.316], [4.676, 5.965, 20.297], [10.404, 2.497, 16.697], [8.414, 4.762, 21.44], [4.88, 9.997, 17.459], [6.191, 0.544, 14.95], [5.78, 2.059, 15.344], [7.729, 4.623, 15.547], [4.182, 1.131, 20.774], [3.49, 10.261, 20.465], [5.96, 9.324, 19.662], [10.077, 5.277, 14.85], [1.099, 9.302, 18.456], [3.114, 2.067, 21.277], [1.037, 6.247, 16.619], [9.667, 1.486, 17.535], [4.532, 1.938, 16.371], [3.067, 5.3, 18.427], [1.322, 2.004, 16.321], [10.247, 6.488, 15.893], [10.266, 7.758, 14.998], [6.833, 2.45, 16.396]]}, "structure_after_r2SCAN": {"cell_angstrom": [10.5, 10.5, 31.0], "elements": "O O O Si O Si Si Si O O O O O O Si O Si Si O O O O O O Si O Si O O Si Si Si O Si O O O Si Si O O O O O O O O Si O O O Si O Si O O O O O O Si O Si O Si O Si O Si O Si O O O O O O O Hf O O O O O O Hf Hf Hf O Hf O Hf O O Hf O O O O O O O O O O Hf O O Hf O O O O Hf O Hf Hf O O O O Hf O Hf O O Hf O O O Hf Hf O O Hf Hf Hf Hf O Hf Hf O O Hf P O O P O P O O P O O O P O P O O O P O O O O O O P O O", "tags": "1010001111111110011110001100010101011111001110111010111000000010011100001121121121221222111112221212112112221122111122222121122111112122222122211111111111111111111111111111", "positions_angstrom": [[5.009, 8.146, 11.619], [4.009, 0.845, 6.072], [2.026, 1.578, 12.019], [4.506, 9.771, 6.187], [3.148, 3.468, 6.54], [2.521, 4.906, 7.136], [3.222, 5.058, 10.099], [9.293, 2.941, 9.551], [6.556, 9.865, 12.674], [9.719, 5.937, 11.287], [10.063, 1.958, 12.566], [-0.094, 9.254, 12.714], [1.744, 5.551, 10.437], [8.424, 7.633, 12.89], [7.127, 0.319, 13.821], [4.399, 2.02, 8.432], [7.486, 9.611, 6.379], [4.849, 3.051, 9.547], [2.852, 0.507, 14.341], [4.315, 0.354, 11.999], [8.386, 9.938, 14.376], [7.993, 0.663, 6.238], [10.472, 0.589, 6.622], [8.596, 8.468, 5.965], [5.392, 9.717, 11.584], [7.068, 6.468, 11.068], [9.773, 7.464, 6.52], [3.448, 8.718, 5.476], [9.188, 4.302, 8.65], [2.861, 0.374, 12.714], [3.411, 1.947, 7.135], [8.534, 7.067, 11.362], [0.634, 7.739, 5.631], [0.805, 2.599, 11.746], [2.069, 1.305, 7.793], [2.397, 9.353, 12.396], [1.243, 6.887, 12.641], [9.254, 8.739, 13.717], [0.76, 5.615, 11.724], [8.338, 2.913, 10.851], [2.666, 6.396, 6.428], [0.243, 10.16, 9.018], [8.926, 8.294, 10.325], [3.538, 3.477, 10.409], [0.972, 4.124, 12.354], [9.349, 5.873, 6.448], [5.858, 9.959, 10.051], [1.152, 8.42, 12.067], [0.985, 8.228, 10.462], [8.902, 1.745, 8.516], [6.202, 3.718, 9.607], [9.834, 4.478, 7.161], [4.394, 5.85, 10.838], [8.607, 2.634, 12.403], [0.32, 2.744, 10.18], [1.863, 9.152, 7.316], [10.144, 7.732, 8.097], [6.03, 9.548, 5.606], [9.42, 3.087, 6.356], [0.948, 4.583, 7.31], [9.185, 1.55, 6.916], [3.348, 5.159, 8.494], [5.563, 6.928, 10.684], [7.209, 9.273, 7.942], [2.166, 7.961, 6.202], [7.565, 1.684, 13.116], [10.28, 8.632, 9.448], [8.654, 6.823, 16.612], [1.078, 0.036, 7.678], [4.611, 9.432, 7.785], [5.838, 8.989, 8.74], [5.655, 7.423, 9.128], [4.881, 1.233, 21.57], [-0.002, 4.767, 21.769], [1.207, 4.643, 25.33], [9.213, 2.656, 20.437], [7.819, 7.776, 21.558], [3.646, 1.134, 25.38], [6.9, 9.543, 21.216], [7.477, 0.999, 21.122], [1.242, 2.896, 23.373], [1.528, 8.682, 19.245], [1.206, 1.143, 25.326], [6.459, 8.137, 25.331], [2.582, 8.366, 21.562], [5.084, 4.637, 23.857], [-0.165, 4.639, 23.854], [7.752, 6.386, 24.954], [5.571, 4.434, 21.662], [5.551, 2.96, 18.079], [4.94, 4.918, 18.14], [9.443, 6.46, 21.277], [10.203, 4.092, 17.14], [3.649, 4.636, 25.381], [5.083, 1.135, 23.858], [8.896, 1.139, 25.382], [6.53, 0.879, 18.084], [1.244, 9.887, 23.372], [1.508, 10.151, 17.233], [8.899, 4.638, 25.38], [1.008, 3.704, 19.39], [8.142, 9.589, 19.549], [9.215, 2.89, 23.564], [5.163, 2.984, 14.004], [9.79, 6.502, 19.312], [7.75, 9.886, 24.956], [9.22, 9.891, 23.567], [3.967, 2.886, 23.567], [3.759, 8.471, 20.092], [6.907, 6.814, 19.327], [6.494, 6.388, 23.371], [9.218, 6.388, 23.561], [-0.132, 8.237, 21.711], [8.109, 7.916, 18.291], [4.16, 7.479, 18.143], [8.504, 1.164, 19.304], [7.749, 2.888, 24.957], [3.968, 9.885, 23.564], [6.495, 9.882, 23.373], [6.458, 4.64, 25.327], [1.208, 8.136, 25.324], [2.743, 0.833, 16.234], [1.244, 6.384, 23.368], [0.652, 5.312, 18.407], [5.273, 8.236, 21.583], [3.969, 6.385, 23.564], [-0.168, 1.141, 23.857], [0.242, 1.013, 21.789], [4.194, 2.007, 19.23], [6.96, 3.002, 19.382], [1.13, 9.709, 21.261], [0.643, 2.942, 21.152], [8.9, 8.136, 25.377], [9.953, 8.86, 17.726], [-0.165, 8.137, 23.852], [5.087, 8.135, 23.857], [2.499, 6.385, 24.953], [2.498, 2.887, 24.955], [3.648, 8.135, 25.381], [7.245, 3.178, 21.379], [2.5, 9.884, 24.955], [6.492, 2.886, 23.374], [6.455, 1.136, 25.327], [6.233, 6.3, 21.162], [5.72, 10.06, 17.96], [0.116, 10.661, 19.339], [6.62, 8.995, 17.328], [8.673, 4.403, 14.68], [9.373, 3.018, 15.187], [4.033, 6.05, 18.648], [8.598, 4.093, 13.161], [4.246, 6.287, 20.188], [10.157, 2.692, 16.56], [7.943, 5.083, 21.296], [4.372, 10.257, 17.262], [6.042, 0.781, 14.968], [5.512, 2.298, 15.238], [7.454, 4.877, 15.285], [3.712, 1.457, 20.602], [3.025, 10.575, 20.321], [5.458, 9.651, 19.473], [9.833, 5.513, 14.753], [0.629, 9.564, 18.345], [2.651, 2.38, 21.132], [0.679, 6.509, 16.601], [9.324, 1.749, 17.402], [4.246, 2.19, 16.258], [2.597, 5.608, 18.411], [1.051, 2.139, 16.214], [9.929, 6.726, 15.807], [10.077, 7.986, 14.92], [6.493, 2.849, 16.285]]}, "run_times": ["melt and quench of 2 cells with the learned potential PET-MAD, 64 runs (172 atoms): 2,562 to 6,478 s each on 4 vCPUs (AMD EPYC, Intel Xeon).", "r²SCAN relaxation, 127 runs (172 atoms): 106 to 929 s each on 16 vCPUs (AMD EPYC, Intel Xeon).", "HSE06 single point, 4 runs (172 atoms): 365 to 768 s each on 16 vCPUs (AMD EPYC, Intel Xeon)."]}